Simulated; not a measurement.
{"formula": "GaSb", "space_group": "P6_3mc", "property": "large polarons", "method": {"name": "r²SCAN+rVV10, by Fröhlich's model and Feynman's solution of it, from the band masses, the Born charges and the vibrations at Γ, with the response to a field in r²SCAN", "program": "dft", "known_error": "In our tests on six simple semiconductors and halides, the electrons' coupling lay within 20% of the value that follows from measurements in five (listed by Devreese, arXiv:cond-mat/0004497) and was half of it in CuCl (whose measured phonon we took from memory), and holes, edges of d or f bands and compounds of Pb, Bi or Po weren't tested."}, "notes": ["Spin–orbit coupling is left out. Where an edge is made of the levels of Sb, other than s levels, it can change that carrier's mass severalfold, and the other values change with the mass.", "Masses are in electron masses, at the polar phonons' energy from each band edge, and α is the Fröhlich coupling. The model leaves out short-range forces, which can trap a carrier whatever its α.", "The remaining notes are on the crystal's structure and ground state.", "The ground state's two gaps alone don't show whether spin–orbit coupling has inverted the bands.", "With spin–orbit coupling a gap in r²SCAN+rVV10 is usually too narrow, unless the bands are inverted, so it needn't be nearer the real one than the gap without."], "caution": "Some of these results are doubtful; see the notes after them.", "structure": {"cell": {"a": 4.301, "c": 7.094}, "sites": [["Ga", "2b", "1/3", "2/3", 0], ["Sb", "2b", "1/3", "2/3", 0.3737]], "relaxed_in": "r²SCAN+rVV10", "starting_structure": "a calculated one from the Materials Project"}, "values": {"electron_frohlich_coupling": 0.04, "electron_polaron_binding_meV": 1.2, "electron_polaron_mass_m_e": 0.12, "hole_frohlich_coupling": 0.055, "hole_polaron_binding_meV": 1.6, "hole_polaron_mass_m_e": 0.39, "mean_longitudinal_polar_phonon_meV": 29}, "ground_state": {"method": "r²SCAN+rVV10", "program": "dft", "energy_above_hull_meV_per_atom": 12, "magnetic_order": "none"}, "notes_on_the_results": {"notes": ["ε∞ is 13.95 and ε₀ is 15.0, and 1/ε∞ − 1/ε₀, as a mean over directions, is 0.00490. The longitudinal polar modes that screen most lie at about 29 meV.", "Electrons, at Γ: the conductivity mass is 0.12, and α uses ⟨√m⟩² = 0.14. Summed over the polar modes, α is 0.04, and with a mean phonon of 29 meV the length √(ħ/2mω) is 30.3 Å. The polaron is bound by 1.2 meV, and its mass is 0.12. With the band's anisotropy, the coupling adds to the polaron's mass, to first order, as α = 0.05 would in a round band. By direction and band, the masses run from about 0.082 to 1.0 or more, so one mass stands for them only roughly.", "Holes, at Γ: the conductivity mass is 0.39, and α uses ⟨√m⟩² = 0.27, over 2 bands. Summed over the polar modes, α is 0.05, and with a mean phonon of 29 meV the length √(ħ/2mω) is 22.1 Å. The polaron is bound by 1.6 meV, and its mass is 0.39. With the band's anisotropy, the coupling adds to the polaron's mass, to first order, as α = 0.06 would in a round band. By direction and band, the masses run from about 0.030 to 0.61 or more, so one mass stands for them only roughly.", "Each band within 0.12 eV of an edge is calculated out to 0.4 Å⁻¹ from it, and interpolated smoothly between the calculated directions. The conductivity mass is from the carriers' mean squared speed in those bands, by Boltzmann's weights. Their kT is set to two fifths of the phonons' energy, so that a parabolic band's current would be carried at that energy.", "For the coupling and the range of masses, a band is taken as a parabola in each direction, which understates α and the polaron's mass where it flattens further out. Where it doesn't reach the phonons' energy, the parabola is fitted where it comes nearest to that, and is rough. In the coupling, a split-off band counts by its Boltzmann factor at 300 K, or is left out if it's over 0.04 eV away and flat in some direction. A polaron's mass is the conductivity mass times the factor that Feynman's whole solution gives for the ellipsoid that best fits its band.", "With so narrow a calculated gap, ε∞ and a light band's mass can be far off, and the polarons' values with them.", "Spin–orbit coupling more than halves the gap in r²SCAN+rVV10, so these values, which leave it out, may be far off.", "The remaining notes are on the crystal's structure and ground state.", "The crystal lies 12 meV per atom above another structure of this formula, one from the Materials Project in space group F-43m.", "In r²SCAN+rVV10, a gap as narrow as this crystal's is often half the real one, or less."]}, "run_times": {"this_property": ["r²SCAN+rVV10 finite-difference Γ-point phonons with their ground state (4 atoms, 486 k-points): 21 s on 16 vCPUs (AMD EPYC).", "r²SCAN DFPT permittivity and Born charges with their ground state (4 atoms, 486 k-points, 1,568-point k-mesh for the density and further k-points of its own for the field's response): 4.0 min on 4 vCPUs (AMD EPYC).", "r²SCAN+rVV10 single point with band energies (4 atoms, 245 k-points, bands at 42 k-points): 7 s on 4 vCPUs (AMD EPYC).", "Together these used 22 vCPU-minutes."]}}